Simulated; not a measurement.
{"formula": "Na7Al2Sb5", "space_group": "P2_1/m", "property": "relaxed structure and formation energy", "method": {"name": "r²SCAN+rVV10", "program": "dft", "known_error": "On compounds with a large volume per atom in our tests, it missed measured formation enthalpies by 0.06 eV per atom and volumes by 1.7% on average. Its competing phases and elements may have used any of our builds. Put on one zero, their energies agreed within 0.13 meV per atom in nine of ten, but about one magnetic run in fifty ended in another state."}, "notes": ["A learned potential took the relaxation's first steps, and DFT finished it. No distortion of lower symmetry was looked for, except any that an order of spins or orbitals brings, so the crystal may be unstable against one.", "The values with spin–orbit coupling rest on a further run, with no atom moved. All the others leave it out.", "The hull is built from a list of measured and predicted phases of these elements, in the same method. Most of those were relaxed by a learned potential and then loosely by DFT, which in a few left the potential's cell as it was.", "A label such as Na1 counts that element's sites, in the structure's order.", "The formation energy is relative to bcc Na, fcc Al and rhombohedral Sb.", "Our list of phases has no other structure of this formula, so none was compared.", "Without spin–orbit coupling, a narrow gap in r²SCAN+rVV10 of a compound of Sb, Te, Hg or Tl can be too wide as well as too narrow."], "caution": "Some of these results are doubtful; see the notes after them.", "structure": {"cell": {"a": 7.67, "b": 13.512, "c": 8.141, "beta": 118.08}, "sites": [["Na", "2e", 0.0609, 0.25, 0.2617], ["Na", "2e", 0.2702, 0.25, 0.8582], ["Na", "2e", 0.5995, 0.25, 0.4061], ["Na", "4f", 0.3081, 0.5763, 0.8826], ["Na", "4f", 0.3906, 0.0747, 0.5842], ["Al", "4f", 0.0877, 0.589, 0.1603], ["Sb", "2e", 0.6952, 0.25, 0.8396], ["Sb", "4f", 0.0294, 0.6023, 0.4634], ["Sb", "4f", 0.2776, 0.0796, 0.1517]], "relaxed_in": "r²SCAN+rVV10", "before_relaxation": {"source": "a calculated one from the Materials Project", "space_group": "P2_1/m", "cell": {"a": 7.69, "b": 13.622, "c": 8.175, "beta": 117.99}, "sites": [["Na", "2e", 0.0607, 0.25, 0.2607], ["Na", "2e", 0.2674, 0.25, 0.8545], ["Na", "2e", 0.5991, 0.25, 0.4044], ["Na", "4f", 0.308, 0.5768, 0.883], ["Na", "4f", 0.3902, 0.0749, 0.5834], ["Al", "4f", 0.0876, 0.5885, 0.1609], ["Sb", "2e", 0.6971, 0.25, 0.8385], ["Sb", "4f", 0.0303, 0.6016, 0.4641], ["Sb", "4f", 0.2767, 0.0789, 0.1502]]}}, "values": {"formation_energy_eV_per_atom": -0.508, "energy_above_hull_meV_per_atom": 0, "cohesive_energy_eV_per_atom": 2.61, "band_gap_eV": 0.52, "gap_is_direct": false, "least_direct_gap_eV": 0.67, "density_g_per_cm3": 3.67, "volume_Å3_per_atom": 26.58, "magnetic_order": "none", "formation_energy_with_spin_orbit_eV_per_atom": -0.508, "band_gap_with_spin_orbit_eV": 0.51, "least_direct_gap_with_spin_orbit_eV": 0.67, "dimensions_of_bonding": 3, "is_polar": false, "nearest_neighbours_Å": {"Al–Sb": 2.71, "Na–Sb": 3.08}, "neighbours": {"Na1": "5 Sb (2 at 3.20, 1 at 3.26 and 2 at 3.31 Å) and 5 Na (2 at 3.43, 2 at 3.56 and 1 at 3.73 Å)", "Na2": "5 Sb (2 at 3.23, 2 at 3.30 and 1 at 3.33 Å), 2 Al at 3.45 Å and 5 Na (2 at 3.66, 2 at 3.74 and 1 at 3.96 Å)", "Na3 and Na5": "5 Sb at 3.08 to 3.43 Å, 6 Na at 3.31 to 3.96 Å and 2 Al at 3.54 to 3.87 Å", "Na4": "5 Sb at 3.08 to 3.69 Å, 6 Na at 3.36 to 3.84 Å and 2 Al at 3.41 and 3.65 Å [1 more Sb at 4.37 Å]", "Al": "4 Sb at 2.71 to 2.76 Å, 1 Al at 3.33 Å and 4 Na at 3.41 to 3.65 Å", "Sb1": "2 Al at 2.74 Å (105° apart) and 7 Na at 3.25 to 3.33 Å", "Sb2": "1 Al at 2.71 Å, 1 Sb at 2.91 Å and 7 Na at 3.08 to 3.69 Å", "Sb3": "2 Al at 2.72 and 2.76 Å (75° apart) and 7 Na at 3.13 to 3.32 Å"}, "lowest_mixture_of_other_formulas": [{"formula": "Na3AlSb2", "space_group": "Ibam", "share_of_atoms": 0.857, "formation_energy_eV_per_atom": -0.486, "structure_is_by_analogy": true}, {"formula": "NaSb", "space_group": "P2_1/c", "share_of_atoms": 0.143, "formation_energy_eV_per_atom": -0.437, "structure_is_from": "the Materials Project"}], "energy_above_that_mixture_meV_per_atom": -29}, "measured": ["Measured on Na7Al2Sb5 (monoclinic): density 3.6 g/cm³ (calculated from X-ray cell)."], "notes_on_the_results": {"notes": ["With a gap as narrow as this crystal's, r²SCAN+rVV10 can put the wrong valley lowest, as it does in Ge.", "The relaxed crystal is itself among the listed phases, one from the Materials Project, and the Materials Project or the COD lists a sample in its space group.", "No moments survive from a start with parallel spins.", "The band gap is indirect, from a point near k = (0.42, 0, −0.35) to Γ. The least direct gap lies at a point near k = (0.14, 0, 0.11). Here k is in the reciprocal axes of the conventional cell."]}, "run_times": {"relaxation_and_ground_state": ["The learned potential PET-MAD, first guess at the structure, which DFT may not use (28 atoms): 15 s on 4 vCPUs (AMD EPYC).", "r²SCAN+rVV10 single point, 2 runs (28 atoms): 29 s (18 k-points) and 61 s (20 k-points, spin-polarised) on 4 vCPUs (Intel Xeon).", "r²SCAN+rVV10 single point (28 atoms, 60 k-points): 11 s on 16 vCPUs (AMD EPYC).", "r²SCAN+rVV10 relaxation (28 atoms, 32 k-points, 5 steps): 21 s on 16 vCPUs (AMD EPYC).", "r²SCAN+rVV10 single point with band energies (28 atoms, 32 k-points, bands at 95 k-points): 26 s on 16 vCPUs (AMD EPYC).", "r²SCAN+rVV10 single point with band energies (28 atoms, 32 k-points, bands at 32 k-points): 3 s on one H100 GPU.", "r²SCAN+rVV10 single point with band energies (28 atoms, 32 k-points, bands at 20 k-points): 42 s on 4 vCPUs (Intel Xeon 6975P-C).", "r²SCAN+rVV10+SOC single point with band energies (28 atoms, 18 k-points, bands at 16 k-points): 5 s on one H100 GPU.", "Together these used 25 vCPU-minutes and 8 s of an H100."]}}